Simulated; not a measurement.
{"formula": "BiVO4", "space_group": "I4_1/a", "property": "vacancy", "of": {"defect": "Bi vacancy", "charge": 0}, "method": {"name": "r²SCAN supercell, relaxed in a fixed cell", "program": "dft", "known_error": "In 25 pure metals the vacancy's energy was 0.3 eV from the measured one on average and up to 1.1 eV off, and five vacancies other than O's in compounds with a gap were 0.2 to 1.1 eV too low; no alloy or metallic compound was checked, and of magnetic compounds only two oxides, whose O vacancies were 0.3 and 0.9 eV too high."}, "notes": ["Only the neutral defect was calculated, though in a crystal with a gap a charged one may cost less.", "The values leave out spin–orbit coupling.", "The remaining notes are on the crystal's structure and ground state.", "With spin–orbit coupling a gap in r²SCAN is usually too narrow, so it needn't be nearer the real one than the gap without."], "values": {"formation_energy_with_its_atom_put_in_its_element_eV": null, "element_as": null, "change_of_net_moment_muB": null}, "structure": {"origin_choice": 2, "cell": {"a": 5.121, "c": 11.621}, "sites": [["Bi", "4a", 0, 0.25, 0.125], ["V", "4b", 0, 0.25, 0.625], ["O", "16f", 0.1391, 0.0011, 0.7037]], "relaxed_in": "r²SCAN", "starting_structure": "a calculated one from the Materials Project"}, "ground_state": {"method": "r²SCAN", "program": "dft", "energy_above_hull_meV_per_atom": 0, "magnetic_order": "none"}, "notes_on_the_results": {"notes": ["Its energy isn't settled. Of the 23 atoms over 5.0 Å away, it moves 1 by more than the 0.5 Å that is allowed. The largest such move is O's 2.03 Å, so the supercell may be too small for it, or the crystal unstable. In a supercell of 60 atoms that repeats every 10.0 Å, the calculation gave 6.94 eV for the vacancy, against rhombohedral Bi (space group R-3m). The cell's net moment changed by 1.00 μB. A lone vacancy's energy in this crystal may be very different, so nothing here counts as a value. A learned potential (PET-OMat) gave DFT its first guess. Four further starting structures for DFT had a new bond between two of the vacancy's anions. One of those gave the lowest form.", "The remaining notes are on the crystal's structure and ground state.", "The crystal's relaxation began in space group C2/c with 12 atoms in the primitive cell, and ended within 0.03 Å of the higher symmetry of space group I4_1/a.", "Without spin–orbit coupling, a wide gap in r²SCAN of an oxide of Bi is typically within about 10% of the measured edge of absorption."]}, "run_times": {"this_property": ["The learned potential PET-OMat, relaxations of a supercell with a vacancy (59 atoms, 1 defect position): 75 s on 16 vCPUs (AMD EPYC).", "r²SCAN relaxation in a fixed cell, 10 runs (2×2×2 k-mesh): from 22 s (59 atoms, 6 steps) to 91 s (59 atoms, 18 steps) on 16 vCPUs (AMD EPYC), summing to 9.2 min.", "r²SCAN single point, 13 runs (59 atoms, spin-polarised): from 24 s (2×2×2 k-mesh) to 97 s (3×3×3 k-mesh) on 16 vCPUs (AMD EPYC), summing to 8.8 min.", "r²SCAN single point, 3 runs: from 6 s (12 atoms, 40 k-points) to 36 s (59 atoms, 2×2×2 k-mesh) on 4 vCPUs (AMD EPYC), summing to 52 s.", "Together these used 5.2 vCPU-hours.", "Its runs, timed or not, include those on the perfect crystal, but not any shared ones behind its element's energy."]}}